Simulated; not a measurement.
{"formula": "SnSiSe3", "space_group": "P2_1/c", "property": "effective masses", "method": {"name": "r²SCAN+rVV10 without spin–orbit coupling or phonons, as the bare bands' conductivity masses, averaged over each edge's carriers at 300 K", "program": "The DFT code and BoltzTraP2 26.3.1", "known_error": "In our tests against HSE06 with spin–orbit coupling, r²SCAN's mean masses were 8% off for the electrons of 12 semiconductors and 13% off for the holes of nine, which were mostly too light."}, "notes": ["The layers lie in the bc plane.", "A carrier's mass is the harmonic mean over directions.", "The distance to the next band is the least at one k-point, among the states within 0.1 eV of the edge.", "Spin–orbit coupling on its heavy atoms can change the masses markedly.", "Coordinates of k are in the reciprocal axes of the conventional cell.", "The remaining notes are on the crystal's structure and ground state.", "The gap in r²SCAN+rVV10 is typically 20 to 30% too narrow, by our tests."], "values": {"electron_mass_mₑ": 0.83, "electron_masses_by_direction_mₑ": {"along b": 0.51, "along c": 0.73, "normal to the bc plane": 3.5}, "electron_mass_within_layers_mₑ": 0.6, "electron_density_of_states_mass_mₑ": 1.8, "effective_density_of_conduction_states_at_300_K_per_cm3": 5.9e+19, "conduction_bottom_at": "near k = (0.19, 0, 0.02)", "distance_to_the_next_conduction_band_eV": 0.01, "hole_mass_mₑ": 0.85, "hole_masses_by_direction_mₑ": {"along b": 0.42, "at 7° from c": 1.1, "at 7° from the normal to the bc plane": 3.5}, "hole_mass_within_layers_mₑ": 0.62, "hole_density_of_states_mass_mₑ": 2.6, "effective_density_of_valence_states_at_300_K_per_cm3": 1e+20, "valence_top_at": "near k = (0.38, 0, −0.08)", "distance_to_the_next_valence_band_eV": 0.0}, "structure": {"cell": {"a": 7.502, "b": 10.893, "c": 7.007, "beta": 105.83}, "sites": [["Sn", "4e", 0.1307, 0.0617, 0.2821], ["Si", "4e", 0.3125, 0.7151, 0.4887], ["Se", "4e", 0.0481, 0.6756, 0.9072], ["Se", "4e", 0.23, 0.5156, 0.4224], ["Se", "4e", 0.5102, 0.7237, 0.8065]], "relaxed_in": "r²SCAN+rVV10", "starting_structure": "a calculated one from the Alexandria database"}, "ground_state": {"method": "r²SCAN+rVV10", "program": "dft", "energy_above_hull_meV_per_atom": 10, "magnetic_order": "none"}, "notes_on_the_results": {"notes": ["The conduction band comes within 0.02 eV of its bottom at the zone-boundary point k = (0.5, 0, 0) too.", "The valence band comes within 0.02 eV of its top at the zone-boundary point k = (0.5, 0, 0) too."]}, "run_times": {"this_property": ["r²SCAN+rVV10 single point with band energies, 6 runs (20 atoms, 20 k-points): from 15 s (bands at 36 k-points) to 53 s (bands at 320 k-points) on 16 vCPUs (AMD EPYC), summing to 3.9 min.", "r²SCAN+rVV10 single point with band energies (20 atoms, 20 k-points, bands at 2 k-points): 16 s on 4 vCPUs (AMD EPYC).", "BoltzTraP2, band interpolation and Boltzmann transport (20 atoms, 7 bands, 740 irreducible k-points): 14 s on 4 vCPUs (Intel Xeon).", "Together these used 65 vCPU-minutes."]}}